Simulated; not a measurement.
{"formula": "Rb2ThPuS4", "space_group": "P2/m", "property": "plasma frequency and Fermi velocity", "method": {"name": "r²SCAN+rVV10", "program": "The DFT code and BoltzTraP2 26.3.1", "known_error": "In our tests on 28 metals, its plasma frequencies missed the measured ones by 13% in the median and were mostly too high, most of all in the magnets Fe and FeSn, at 1.7 and 2.6 times the measured."}, "notes": ["BoltzTraP2 interpolated the bands from 336 irreducible k-points. The sums over the Fermi surface are at 300 K, without spin–orbit coupling. The plasma frequency is Drude's, unscreened. All electrons are taken to have one mean free path λ, which isn't calculated. Correlations that make electrons heavier are left out.", "In reality an actinide's 5f bands are much changed by spin–orbit coupling and by correlation, which are left out, so these figures are only a rough guide wherever those bands reach the Fermi level.", "These are the figures of the magnetic order that is given, and can change much with that order.", "The remaining notes are on the crystal's structure and ground state.", "A partly filled 5f shell has several states in r²SCAN, and a calculation can end in one that is up to 0.1 eV per atom above the lowest, with another gap and another ranking of the magnetic orders. In our tests, r²SCAN's volumes for metals with moments on plutonium ran from 6% too small to 10% too large.", "The ground state's moments on plutonium are the spins alone, without the orbital moments that spin–orbit coupling brings. The real moments on plutonium, and their order, may be quite different, and in many such metals they vanish.", "DFT can miss strong correlation in the 5f bands of plutonium, so the real states at the Fermi level may be quite different.", "r²SCAN+rVV10 can give a metal moments that are too large, or that the real one lacks, and can choose the wrong order."], "caution": "The crystal's structure or ground state is in some doubt; see the notes after the results.", "values": {"plasma_frequency_eV": 0.86, "rms_fermi_velocity_1e5_m_per_s": 1.66, "resistivity_times_mean_free_path_1e-16_ohm_m2": 126, "lowest_plasma_frequency_eV": 0.35, "highest_plasma_frequency_eV": 1.06, "resistivity_times_mean_free_path_along_best_axis_1e-16_ohm_m2": 77.9, "resistivity_times_mean_free_path_along_worst_axis_1e-16_ohm_m2": 764}, "structure": {"cell": {"a": 7.224, "b": 4.167, "c": 7.989, "beta": 107.41}, "sites": [["Rb", "1a", 0, 0, 0], ["Rb", "1e", 0.5, 0.5, 0], ["Th", "1f", 0, 0.5, 0.5], ["Pu", "1g", 0.5, 0, 0.5], ["S", "2m", 0.2289, 0, 0.7004], ["S", "2n", 0.2594, 0.5, 0.3019]], "relaxed_in": "r²SCAN+rVV10", "starting_structure": "a calculated one from the Alexandria database"}, "ground_state": {"method": "r²SCAN+rVV10", "program": "dft", "energy_above_hull_meV_per_atom": 44, "magnetic_order": "antiferromagnetic", "kind_of_order_is_decided_in_this_method": false}, "notes_on_the_results": {"notes": ["The plasma frequency is 1.06 eV along b, 0.99 along a and 0.35 normal to the ab plane, with a root mean square of 0.86. On their own k-mesh, these sums have 0.30 states per eV and atom at the Fermi level.", "The resistivity times λ is 77.9 × 10⁻¹⁶ Ω m² along b, 105 along a and 764 normal to the ab plane, with a harmonic mean of 126.", "The remaining notes are on the crystal's structure and ground state.", "The magnetic order is undecided, since the lowest states are too close to rank with confidence.", "Spin–orbit coupling takes the ground state's density of states at the Fermi level from 0.31 to 0.62 per eV per atom. So large a change may come from a sharp peak, and is then unreliable."]}, "run_times": {"this_property": ["r²SCAN+rVV10 single point with band energies, 5 runs (16 atoms, 240 k-points, spin-polarised): from 2.9 min (bands at 52 k-points) to 6.1 min (bands at 320 k-points) on 16 vCPUs, summing to 21 min.", "BoltzTraP2, band interpolation and Boltzmann transport, 3 runs (16 atoms, 16 bands): from 2 s (52 irreducible k-points) to 3 s (336 irreducible k-points) on 4 vCPUs (AMD EPYC), summing to 7 s.", "Together these used 5.6 vCPU-hours."]}}